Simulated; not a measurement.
{"material": "amorphous SiO₂/largely crystalline HfO₂ with an oxide layer of 75% Ra and 25% Y", "family": "dipole layers between amorphous silica and largely crystalline hafnia", "design": {"dopant": "Ra", "codopant": "Y", "share": 25}, "added_cations_1e14_per_cm2": {"Ra": 5.44, "Y": 1.81}, "method": "Learned potentials made this structure. NEP89 quenched the two films, and PET-MAD relaxed them, and then, with every mass set to 25 u, melted the middle of the stack at 5000 K, held it at 3200 K for 4.5 ps, cooled it to 1400 K in 9 ps and then to 100 K, and relaxed it. r²SCAN at 500 eV (PAW, Γ point, dipole correction) then relaxed it for up to 12 steps, towards 0.12 eV/Å. Atoms tagged 0 stayed where the potentials put them, and those tagged 2 moved as one body. The undoped stacks' and crystalline oxides' values were calculated beforehand in the DFT code, with the same PAW files. A threshold shift is the vacuum step of a blank, which is the same stack with a layer of HfO₂, less this stack's.", "check_against_measurements": "This method missed its check: for six elements, differences between mean shifts were 0.32 V off, where 0.25 was allowed and predicting no change gives 0.44. That supports a large change's direction, and not its size. The other quantities are unchecked. No measured shift was compared for Ra. Measured with Y alone, in other stacks: −0.14 V for 0.1 nm of its oxide, and −0.22 V for 0.7 nm (Zheng et al., IEEE Transactions on Electron Devices, 2022).", "limits": "There is no silicon channel, gate metal or fixed charge, and the layer was put at the interface by hand. The potentials have no explicit long-range electrostatics. PET-MAD's energies favour large dipoles more than r²SCAN's do, so it probably exaggerates differences between layers. The slab's free faces can set its gap. The melt's height is fixed by an assumed volume for each oxide, which the added thickness mostly repeats.", "note": "This is one small glass. Its step scatters from glass to glass by 0.6 to 1.2 V, depending on the layer, so only the mean of many is a prediction. A state's shares are as the DFT code divides it among the atoms, and another division would give other shares.", "zero_of_the_shifts": "The blank only adds HfO₂ to HfO₂, which should shift nothing, yet its vacuum step lies 0.26 ± 0.05 V from that of the stack with no layer, for an unknown cause. So the zero of these shifts is unsure by about that much, and those from the blank were mostly more negative than the measured ones.", "threshold_shift_of_all_cells_V": {"mean": -0.952, "standard_error": 0.089, "cells": 128, "mean_from_the_stack_with_no_layer": -0.687}, "r2SCAN": {"vacuum_step_hafnia_less_silica_eV": 2.92, "slab_gap_eV": 0.719, "highest_filled_state_shares": {"O": 0.95, "Si": 0.0, "Hf": 0.03, "Ra": 0.02, "Y": 0.0}, "lowest_empty_state_shares": {"O": 0.6, "Si": 0.33, "Hf": 0.0, "Ra": 0.0, "Y": 0.07}, "threshold_shift_V": -4.187, "largest_force_left_eV_per_angstrom": 0.052, "dopants": {"Ra": {"effective_coordination_number": 6.34, "oxygen_bond_angstrom": 2.818, "share_of_its_oxygens_on_Si": 0.25, "share_of_its_oxygens_on_Hf": 0.94}, "Y": {"effective_coordination_number": 3.51, "oxygen_bond_angstrom": 2.136, "share_of_its_oxygens_on_Si": 0.67, "share_of_its_oxygens_on_Hf": 0.33}}, "Si_O_Si_bridges": 42, "oxygens_on_one_Si": 12, "O_O_bonds": 0}, "structure_from_the_learned_potentials": {"cell_angstrom": [10.5, 10.5, 30.0], "elements": "O O Si O O O O O O Si Si O Si Si Si O O O Si O O O Si O O O Si Si O O Si O O O Si O Si O O Si O O O O O Si O Si O Si Si O O Si Si Si O O O O O Si O O O O Si Si O O O O Hf O O Hf Hf O O Hf O O O Hf O O O O O O O O O Hf O O O Hf Hf O O Hf O Hf O O Hf O Hf O Hf O O O Hf O Hf Hf O O O O O Hf Hf O Hf Hf Hf Hf O O O O O O Hf O O O O Hf O O O Ra O Ra O O O O Ra Ra Ra Ra Y O O Y O", "tags": "01111011100000101111101111100001011011100010001001100011011011101101010121122121111122211211222211222111122221212111122222112112111111221122222211111111111111111", "positions_angstrom": [[4.499, 5.243, 8.111], [1.9, 2.598, 9.853], [4.417, 5.894, 14.028], [5.381, 6.862, 14.983], [2.336, 8.505, 11.487], [5.368, 9.921, 7.94], [5.309, 4.893, 13.088], [1.338, 6.195, 11.696], [9.554, 5.475, 13.69], [0.792, 3.009, 8.761], [7.914, 2.068, 6.487], [8.447, 5.785, 8.62], [2.76, 0.124, 5.746], [0.438, 2.083, 5.976], [7.915, 5.558, 10.144], [2.792, 8.955, 5.333], [8.637, 4.333, 10.979], [7.105, 8.554, 16.411], [9.797, 4.634, 15.059], [8.529, 6.786, 10.993], [8.665, 9.044, 9.492], [0.823, 3.657, 5.592], [2.762, 6.925, 11.609], [6.165, 1.034, 9.937], [9.321, 8.784, 12.129], [8.457, 1.589, 10.957], [1.354, 1.526, 10.98], [3.788, 9.513, 8.134], [1.086, 4.467, 8.042], [6.609, 2.054, 5.482], [2.963, 7.455, 6.164], [3.749, 6.539, 10.351], [4.731, 3.863, 5.856], [6.481, 3.034, 11.7], [4.704, 5.347, 9.764], [4.02, 1.155, 5.328], [4.987, 3.579, 12.156], [0.792, 4.888, 15.647], [6.739, 8.731, 11.171], [8.201, 5.135, 7.163], [9.337, 1.757, 5.734], [6.716, 5.608, 6.594], [0.233, 2.489, 11.793], [8.079, 3.522, 7.191], [2.84, 0.066, 7.366], [6.01, 0.874, 8.356], [6.31, 5.578, 10.063], [5.057, 2.26, 6.014], [9.622, 5.495, 6.393], [9.407, 2.941, 10.955], [6.846, 1.548, 11.327], [3.342, 8.028, 7.641], [1.396, 0.926, 5.286], [5.08, 5.308, 6.582], [3.242, 9.8, 11.272], [5.985, 8.423, 15.236], [7.493, 1.018, 7.677], [0.549, 0.377, 10.219], [8.69, 5.053, 16.206], [1.676, 6.366, 6.181], [4.339, 4.064, 10.701], [6.135, 9.475, 12.468], [9.804, 2.839, 9.354], [4.261, 6.503, 5.783], [3.581, 9.856, 9.706], [9.516, 3.016, 14.938], [0.707, 5.04, 6.53], [8.322, 8.416, 10.927], [0.707, 1.94, 7.558], [4.279, 2.391, 12.881], [5.08, 1.998, 7.627], [6.738, 0.493, 12.522], [9.03, 4.671, 23.175], [3.134, 10.494, 18.68], [5.502, 10.277, 20.937], [3.779, 2.084, 24.28], [7.279, 2.085, 24.282], [1.918, 4.49, 20.907], [5.528, 6.033, 24.655], [2.299, 3.454, 16.024], [9.172, 3.583, 18.516], [7.537, 10.087, 18.873], [1.834, 2.204, 14.506], [8.862, 9.043, 17.696], [0.275, 8.807, 22.899], [9.031, 3.228, 24.704], [3.778, 8.806, 22.896], [3.602, 6.849, 12.999], [4.03, 2.444, 20.018], [3.782, 6.085, 22.696], [5.604, 4.618, 20.917], [9.17, 1.936, 20.595], [7.273, 8.805, 22.897], [9.023, 9.919, 23.182], [7.276, 6.086, 22.696], [9.024, 0.785, 24.654], [10.013, 7.522, 16.984], [9.18, 5.896, 18.014], [5.526, 9.923, 23.185], [7.283, 3.556, 22.888], [2.028, 3.226, 24.698], [0.13, 0.47, 20.607], [1.15, 1.914, 19.675], [9.095, 2.394, 16.83], [8.541, 7.541, 19.021], [0.279, 6.087, 22.695], [5.531, 4.673, 23.173], [5.527, 0.788, 24.661], [0.275, 7.33, 24.285], [9.465, 0.378, 16.715], [3.777, 7.331, 24.285], [7.202, 2.265, 16.567], [9.023, 8.474, 24.709], [0.888, 2.362, 17.073], [0.119, 3.689, 20.022], [1.975, 10.11, 21.11], [7.366, 3.939, 20.176], [0.277, 2.083, 24.279], [2.026, 6.031, 24.651], [3.781, 3.555, 22.886], [2.027, 0.784, 24.652], [0.275, 0.836, 22.695], [7.213, 5.285, 18.742], [7.456, 0.663, 20.531], [7.273, 7.33, 24.286], [4.016, 2.243, 16.036], [10.335, 7.018, 12.768], [2.026, 9.918, 23.18], [3.685, 0.668, 20.517], [1.434, 0.537, 17.698], [9.087, 4.618, 21.042], [8.995, 9.867, 21.118], [0.167, 9.844, 18.824], [0.689, 8.038, 14.075], [3.784, 0.836, 22.698], [2.026, 8.474, 24.708], [3.622, 4.449, 19.785], [3.801, 6.416, 19.51], [7.274, 0.836, 22.698], [0.279, 3.556, 22.884], [5.524, 8.477, 24.714], [2.03, 4.67, 23.173], [9.027, 6.033, 24.653], [5.529, 3.23, 24.7], [3.2, 4.174, 17.856], [5.521, 0.546, 17.446], [6.676, 8.721, 13.76], [10.306, 0.233, 14.181], [0.371, 5.431, 18.944], [3.505, 5.073, 15.047], [6.696, 2.208, 19.566], [2.472, 0.673, 11.812], [6.165, 7.389, 20.248], [2.016, 7.441, 16.201], [1.473, 7.35, 20.352], [5.819, 4.422, 16.606], [9.404, 0.376, 9.031], [4.785, 9.495, 15.367], [1.904, 10.231, 15.985], [3.511, 0.983, 14.413], [4.528, 9.704, 12.27]]}, "structure_after_r2SCAN": {"cell_angstrom": [10.5, 10.5, 30.0], "elements": "O O Si O O O O O O Si Si O Si Si Si O O O Si O O O Si O O O Si Si O O Si O O O Si O Si O O Si O O O O O Si O Si O Si Si O O Si Si Si O O O O O Si O O O O Si Si O O O O Hf O O Hf Hf O O Hf O O O Hf O O O O O O O O O Hf O O O Hf Hf O O Hf O Hf O O Hf O Hf O Hf O O O Hf O Hf Hf O O O O O Hf Hf O Hf Hf Hf Hf O O O O O O Hf O O O O Hf O O O Ra O Ra O O O O Ra Ra Ra Ra Y O O Y O", "tags": "01111011100000101111101111100001011011100010001001100011011011101101010121122121111122211211222211222111122221212111122222112112111111221122222211111111111111111", "positions_angstrom": [[4.499, 5.243, 8.111], [1.883, 2.617, 9.869], [4.048, 5.907, 13.991], [4.976, 6.883, 14.944], [2.162, 8.494, 11.292], [5.368, 9.921, 7.94], [5.014, 4.853, 13.149], [1.092, 6.199, 11.534], [9.196, 5.488, 13.599], [0.792, 3.009, 8.761], [7.914, 2.068, 6.487], [8.447, 5.785, 8.62], [2.76, 0.124, 5.746], [0.438, 2.083, 5.976], [7.819, 5.576, 10.127], [2.792, 8.955, 5.333], [8.516, 4.335, 10.922], [6.619, 8.58, 16.368], [9.385, 4.56, 14.935], [8.379, 6.807, 10.966], [8.542, 9.028, 9.456], [0.823, 3.657, 5.592], [2.527, 6.906, 11.481], [6.15, 1.088, 9.918], [9.192, 8.816, 12.086], [8.369, 1.653, 10.968], [1.295, 1.574, 11.017], [3.788, 9.513, 8.134], [1.086, 4.467, 8.042], [6.609, 2.054, 5.482], [2.963, 7.455, 6.164], [3.566, 6.503, 10.24], [4.731, 3.863, 5.856], [6.357, 3.062, 11.764], [4.612, 5.351, 9.774], [4.02, 1.155, 5.328], [4.818, 3.556, 12.181], [0.374, 4.842, 15.52], [6.604, 8.756, 11.111], [8.201, 5.135, 7.163], [9.337, 1.757, 5.734], [6.716, 5.608, 6.594], [0.164, 2.544, 11.771], [8.079, 3.522, 7.191], [2.84, 0.066, 7.366], [6.01, 0.874, 8.356], [6.22, 5.616, 10.011], [5.057, 2.26, 6.014], [9.622, 5.495, 6.393], [9.345, 2.983, 10.939], [6.749, 1.588, 11.373], [3.342, 8.028, 7.641], [1.396, 0.926, 5.286], [5.08, 5.308, 6.582], [3.107, 9.772, 11.221], [5.602, 8.433, 15.134], [7.493, 1.018, 7.677], [0.504, 0.459, 10.172], [8.266, 4.849, 16.112], [1.676, 6.366, 6.181], [4.271, 4.057, 10.673], [5.974, 9.451, 12.434], [9.789, 2.88, 9.341], [4.261, 6.503, 5.783], [3.538, 9.888, 9.671], [9.111, 2.952, 14.732], [0.707, 5.04, 6.53], [8.183, 8.429, 10.91], [0.707, 1.94, 7.558], [4.096, 2.304, 12.761], [5.08, 1.998, 7.627], [6.609, 0.462, 12.484], [8.293, 4.549, 23.13], [2.481, 10.488, 18.626], [4.801, 10.177, 20.865], [3.042, 1.962, 24.235], [6.542, 1.963, 24.237], [1.215, 4.391, 20.85], [4.791, 5.911, 24.61], [1.859, 3.407, 15.926], [8.549, 3.458, 18.443], [6.948, 10.02, 18.822], [1.493, 2.171, 14.312], [8.327, 8.975, 17.729], [-0.462, 8.685, 22.854], [8.294, 3.106, 24.659], [3.041, 8.684, 22.85], [3.373, 6.824, 12.84], [3.239, 2.398, 20.06], [3.046, 5.963, 22.651], [4.894, 4.54, 20.814], [8.434, 1.849, 20.582], [6.536, 8.683, 22.852], [8.286, 9.797, 23.137], [6.54, 5.964, 22.651], [8.287, 0.663, 24.609], [9.361, 7.413, 16.889], [8.547, 5.826, 17.96], [4.789, 9.801, 23.14], [6.546, 3.434, 22.843], [1.291, 3.104, 24.653], [-0.587, 0.366, 20.554], [0.358, 1.813, 19.542], [8.613, 2.391, 16.704], [7.967, 7.46, 19.001], [-0.458, 5.965, 22.65], [4.794, 4.551, 23.128], [4.79, 0.666, 24.616], [-0.462, 7.208, 24.24], [9.127, 0.374, 16.747], [3.04, 7.209, 24.24], [6.778, 2.094, 16.401], [8.286, 8.352, 24.664], [0.456, 2.336, 16.911], [-0.578, 3.607, 20.005], [1.256, 10.038, 21.068], [6.659, 3.84, 20.084], [-0.46, 1.961, 24.233], [1.289, 5.909, 24.606], [3.044, 3.433, 22.841], [1.29, 0.662, 24.606], [-0.462, 0.714, 22.65], [6.589, 5.189, 18.643], [6.75, 0.573, 20.483], [6.536, 7.208, 24.241], [3.616, 2.288, 15.89], [10.139, 6.999, 12.756], [1.289, 9.796, 23.134], [2.978, 0.594, 20.478], [0.779, 0.482, 17.63], [8.352, 4.508, 20.989], [8.281, 9.776, 21.083], [-0.436, 9.678, 18.822], [0.559, 7.918, 14.038], [3.047, 0.714, 22.652], [1.289, 8.352, 24.662], [2.95, 4.432, 19.726], [3.042, 6.4, 19.468], [6.537, 0.714, 22.653], [-0.458, 3.434, 22.839], [4.787, 8.355, 24.668], [1.293, 4.548, 23.128], [8.29, 5.911, 24.608], [4.792, 3.108, 24.654], [2.682, 4.152, 17.746], [4.937, 0.462, 17.418], [6.438, 8.624, 13.698], [10.06, 0.237, 14.219], [-0.299, 5.344, 18.894], [3.053, 5.12, 14.939], [5.968, 2.112, 19.484], [2.346, 0.623, 11.801], [5.528, 7.305, 20.256], [1.524, 7.205, 16.45], [0.687, 7.258, 20.454], [5.37, 4.253, 16.456], [9.299, 0.368, 9.144], [4.437, 9.54, 15.098], [1.475, 10.232, 15.956], [3.172, 0.942, 14.374], [4.386, 9.65, 12.18]]}, "run_times": ["melt and quench of 2 cells with the learned potential PET-MAD, 64 runs (161 atoms): 4,298 to 8,013 s each on 4 vCPUs (AMD EPYC).", "r²SCAN relaxation, 128 runs (161 atoms): 317 to 2,439 s each on 16 vCPUs (AMD EPYC, Intel Xeon).", "HSE06 single point, 4 runs (161 atoms): 705 to 939 s each on 16 vCPUs (AMD EPYC, Intel Xeon)."]}